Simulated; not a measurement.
{"formula": "Ni5Sb", "space_group": "Cmmm", "property": "magnetic ground state among collinear orders", "method": {"name": "r²SCAN", "program": "dft", "known_error": "On metals of V to Ni other than oxides and halides in our tests, it told rightly whether a magnet has a net moment or is an antiferromagnet in 82 of 96, made strong magnets' net moments 14% too large on average, and gave moments to 13 of 22 that have no magnetic order. Its competing phases and elements may have used any of our builds. Put on one zero, their energies agreed within 0.13 meV per atom in nine of ten, but about one magnetic run in fifty ended in another state."}, "notes": ["The moments are spins alone, and a site's is that within a sphere whose radius is about 0.4 of its atom's shortest bond.", "A label such as Ni1 counts that element's sites, in the structure's order.", "The values with spin–orbit coupling rest on a further run, with no atom moved and the spins started along c. All the others leave it out.", "Moments that are too large can reverse the polarisation's sign, as they do in iron.", "In our tests r²SCAN made most magnetic metals' net moments too large, a few by over half. A weak moment can be several times too large, and even a large one may not be real."], "caution": "Some of these results are doubtful; see the notes after them.", "values": {"magnetic_order": "ferromagnetic", "kind_of_order_is_decided_in_this_method": true, "net_moment_μB_per_formula_unit": 1.5, "magnetisation_T": 0.25, "site_moments_μB": {"Ni1": 0.14, "Ni2": 0.35, "Ni3": 0.42}, "spin_polarisation_at_fermi_level_percent": -62, "with_spin_orbit": {"sizes_of_spin_moments_μB": {"Ni": {"from": 0.11, "to": 0.35}}, "net_spin_moment_μB_per_formula_unit": 1.26}, "without_it_on_the_same_k_points": {"sizes_of_spin_moments_μB": {"Ni": {"from": 0.11, "to": 0.36}}, "net_spin_moment_μB_per_formula_unit": 1.28}, "list_of_orders": [{"order": "parallel spins", "energy_meV_per_magnetic_atom": 0}, {"order": "spins opposed in half of the Ni3–Ni3 pairs at 2.49 Å (0.2 μB on only 2/5 of the Ni)", "energy_meV_per_magnetic_atom": 5.6}, {"order": "spins opposed in half of the Ni2–Ni2 pairs at 2.46 Å and half of the Ni3–Ni3 pairs at 2.49 Å (0.2 μB on only 4/5 of the Ni)", "energy_meV_per_magnetic_atom": 6.0}]}, "structure": {"cell": {"a": 3.666, "b": 10.689, "c": 3.64}, "sites": [["Ni", "2a", 0, 0, 0], ["Ni", "4i", 0, 0.3265, 0], ["Ni", "4j", 0, 0.1715, 0.5], ["Sb", "2c", 0.5, 0, 0.5]], "relaxed_in": "r²SCAN", "starting_structure": "a calculated one from the Alexandria database"}, "ground_state": {"method": "r²SCAN", "program": "dft", "energy_above_hull_meV_per_atom": 61}, "notes_on_the_results": {"notes": ["By their coarse meshes of k-points, the list's energies can be several meV off.", "The polarisation is averaged over about 0.1 eV, and is negative since it favours the minority spin.", "Another structure of this formula, one from Alexandria in space group C2/m, lies 7 meV per atom below the crystal.", "DFT often gives a metal weak moments that the real one lacks, so this one's may not be real.", "This is the lowest state found from 27 collinear starts. The list's distances and energies, per magnetic atom, are from rougher runs with fewer k-points, on the structure relaxed from parallel spins. With the two compared states relaxed and with the full k-points, the best other state (spins opposed in half of the Ni2–Ni2 pairs at 2.46 Å and half of Ni3–Ni3 at 2.49 Å) lies 5.7 meV per magnetic atom higher. The list leaves out further states, from +6.1 up. The atoms that count as magnetic here are 4/5 of the Ni."]}}